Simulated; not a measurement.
{"formula": "SrGaSn", "space_group": "P6_3/mmc", "property": "Bader charges", "method": {"name": "r²SCAN, with Bader's analysis of the density", "program": "our DFT code", "known_error": "In our tests on over 100 crystals, our DFT code's and VASP's mean charges of an element differed by 0.01 e in the median, and by about 0.3 e at most, in perchlorates, where our DFT code's match a calculation with all the electrons."}, "notes": ["Sites are numbered by element in the order of the structure's list, and are given only where an element's atoms differ by 0.05 e or more.", "A Bader charge is not an oxidation state: in a salt it's usually smaller, and in an alloy it also counts how the atoms share the space.", "Our own script averages the atoms' charges, and gives any maximum of the density on a bond between two like atoms of a non-metal or metalloid to those atoms.", "Electrons between the atoms, as in an electride, count as an atom's unless the density has a maximum there.", "The values leave out spin–orbit coupling."], "values": {"mean_charges_e": {"Sr": 1.35, "Ga": -0.45, "Sn": -0.9}, "charges_of_unlike_sites_e": {"Sr1": 1.39, "Sr2": 1.32}, "mean_basin_volumes_Å3": {"Sr": 20.7, "Ga": 25.1, "Sn": 39.4}}, "structure": {"cell": {"a": 4.56, "c": 18.935}, "sites": [["Sr", "2a", 0, 0, 0], ["Sr", "2b", 0, 0, 0.25], ["Ga", "4f", "1/3", "2/3", 0.1607], ["Sn", "4f", "1/3", "2/3", 0.6164]], "relaxed_in": "r²SCAN", "starting_structure": "a measured one from the Crystallography Open Database"}, "ground_state": {"method": "r²SCAN", "program": "our DFT code", "energy_above_hull_meV_per_atom": 0, "magnetic_order": "none"}, "run_times": {"this_property": ["Our DFT code, r²SCAN single point with Bader charges (12 atoms, 363 k-points): 26 s on 4 vCPUs (AMD EPYC)."]}}